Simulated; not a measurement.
{"material": "amorphous SiO₂/largely crystalline HfO₂ with an oxide layer of 75% Pm and 25% Sn", "family": "dipole layers between amorphous silica and largely crystalline hafnia", "design": {"dopant": "Sn", "codopant": "Pm", "share": 75}, "added_cations_1e14_per_cm2": {"Pm": 5.44, "Sn": 1.81}, "method": "Learned potentials made this structure. NEP89 quenched the two films, and PET-MAD relaxed them, and then, with every mass set to 25 u, melted the middle of the stack at 5000 K, held it at 3200 K for 4.5 ps, cooled it to 1400 K in 9 ps and then to 100 K, and relaxed it. r²SCAN in our DFT code at 500 eV (PAW, Γ point, dipole correction) then relaxed it for up to 12 steps, towards 0.12 eV/Å. Atoms tagged 0 stayed where the potentials put them, and those tagged 2 moved as one body. The undoped stacks' and crystalline oxides' values were calculated beforehand in our DFT code, with the same PAW files. A threshold shift is the vacuum step of a blank, which is the same stack with a layer of HfO₂, less this stack's. The learned potential is poor for open 4f shells, so it melted La in place of Pm, and only the DFT relaxation tells the two apart. There Pm is trivalent, with its 4f electrons held in the core, so their levels are left out of the gap.", "check_against_measurements": "This method missed its check: for six elements, differences between mean shifts were 0.32 V off, where 0.25 was allowed and predicting no change gives 0.44. That supports a large change's direction, and not its size. The other quantities are unchecked. No measured shift was compared for Pm. No measured shift was compared for Sn.", "limits": "There is no silicon channel, gate metal or fixed charge, and the layer was put at the interface by hand. The potentials have no explicit long-range electrostatics. PET-MAD's energies favour large dipoles more than r²SCAN's do, so it probably exaggerates differences between layers. The slab's free faces can set its gap. The melt's height is fixed by an assumed volume for each oxide, which the added thickness mostly repeats.", "note": "This is one small glass. Its step scatters from glass to glass by 0.6 to 1.2 V, depending on the layer, so only the mean of many is a prediction. A state's shares are as our DFT code divides it among the atoms, and another division would give other shares.", "caution": "Some of these results are doubtful; see the notes after them.", "zero_of_the_shifts": "The blank only adds HfO₂ to HfO₂, which should shift nothing, yet its vacuum step lies 0.26 ± 0.05 V from that of the stack with no layer, for an unknown cause. So the zero of these shifts is unsure by about that much, and those from the blank were mostly more negative than the measured ones.", "threshold_shift_of_all_cells_V": {"mean": -0.425, "standard_error": 0.08, "cells": 123, "mean_from_the_stack_with_no_layer": -0.168}, "r2SCAN": {"vacuum_step_hafnia_less_silica_eV": -0.32, "slab_gap_eV": 3.382, "highest_filled_state_shares": {"Si": 0.0, "O": 0.95, "Hf": 0.02, "Pm": 0.01, "Sn": 0.01}, "lowest_empty_state_shares": {"Si": 0.05, "O": 0.62, "Hf": 0.02, "Pm": 0.05, "Sn": 0.26}, "threshold_shift_V": -1.281, "largest_force_left_eV_per_angstrom": 0.09, "dopants": {"Pm": {"effective_coordination_number": 5.65, "oxygen_bond_angstrom": 2.376, "share_of_its_oxygens_on_Si": 0.19, "share_of_its_oxygens_on_Hf": 0.7}, "Sn": {"effective_coordination_number": 4.3, "oxygen_bond_angstrom": 2.0, "share_of_its_oxygens_on_Si": 0.5, "share_of_its_oxygens_on_Hf": 0.2}}, "Si_O_Si_bridges": 45, "oxygens_on_one_Si": 6, "O_O_bonds": 0}, "structure_from_the_learned_potentials": {"cell_angstrom": [10.5, 10.5, 29.0], "elements": "Si Si Si Si O Si O O O O O O O O Si O Si O O O O Si Si O Si O Si Si O Si O Si O O Si O O Si Si O Si O O O Si O Si O O O O O O O O Si O O O Si O O O O O O Si O O O Si O O O O Hf Hf Hf O O Hf O Hf O Hf O O Hf O O Hf Hf O O Hf Hf O O Hf Hf O O O O Hf O O Hf O Hf O O Hf O O O O O O O Hf O O O O Hf Hf O O O O O Hf Hf O O O O O O O O Hf Hf Pm O O O Pm Pm O O O Pm O O O Pm O Sn O Sn O Pm O", "tags": "101101010100101010011001100100000010100100011100110111110010110101011110122222222111122111122121111111221112212121212212111211212211122212122222111111111111111111111", "positions_angstrom": [[5.708, 1.074, 10.639], [0.029, 0.477, 6.098], [3.178, 10.43, 11.654], [1.286, 1.145, 9.71], [0.359, 4.674, 5.458], [9.638, 2.78, 10.857], [9.82, 3.483, 7.48], [9.343, 1.309, 11.478], [0.684, 6.24, 7.668], [6.951, 0.513, 11.55], [0.181, 1.954, 5.446], [3.672, 9.9, 7.75], [9.668, 7.638, 9.928], [10.15, 7.222, 5.469], [4.736, 3.744, 9.446], [7.643, 7.976, 5.547], [10.236, 6.36, 9.002], [6.54, 6.491, 7.345], [8.519, 3.264, 5.178], [5.531, 0.066, 9.397], [8.969, 9.233, 11.953], [5.299, 6.483, 8.357], [2.772, 0.63, 7.148], [1.727, 4.902, 12.239], [8.454, 0.037, 11.14], [7.267, 3.893, 7.4], [9.726, 9.904, 8.618], [3.137, 3.998, 12.172], [4.418, 3.445, 7.849], [9.18, 8.419, 5.974], [9.658, 9.838, 5.298], [4.358, 3.107, 6.279], [4.987, 6.878, 5.267], [2.139, 1.494, 8.376], [1.461, 6.328, 11.494], [1.559, 10.446, 6.306], [3.548, 7.031, 14.313], [0.732, 6.16, 6.038], [6.57, 6.749, 5.757], [5.147, 7.964, 9.011], [3.713, 6.039, 5.929], [9.44, 8.628, 7.593], [3.912, 6.239, 7.533], [5.741, 2.583, 10.05], [4.428, 9.406, 9.108], [5.418, 7.476, 12.527], [8.556, 4.02, 8.355], [9.779, 0.637, 7.542], [4.547, 0.867, 11.77], [0.396, 7.334, 12.222], [2.232, 6.563, 5.536], [0.437, 2.493, 9.93], [5.387, 5.255, 9.447], [8.347, 6.709, 12.16], [8.489, 3.263, 9.791], [9.438, 7.725, 11.555], [7.074, 5.351, 5.107], [8.817, 5.601, 8.678], [0.873, 5.85, 10.073], [9.993, 3.36, 5.869], [3.522, 3.692, 10.591], [2.041, 0.932, 11.118], [3.708, 4.437, 5.581], [0.568, 10.163, 9.49], [3.584, 1.677, 6.19], [9.854, 3.794, 12.07], [7.146, 3.866, 5.775], [2.598, 2.886, 13.237], [3.448, 9.404, 10.405], [8.443, 10.152, 9.571], [4.04, 6.662, 12.81], [5.812, 2.971, 5.545], [4.405, 2.673, 20.139], [0.755, 6.642, 23.84], [7.758, 6.642, 23.833], [4.258, 0.023, 22.363], [6.007, 2.688, 23.463], [7.757, 0.025, 22.364], [6.007, 4.158, 22.07], [9.509, 6.687, 21.878], [9.506, 2.688, 23.47], [5.582, 7.999, 17.61], [4.184, 9.441, 18.164], [7.676, 7.949, 19.472], [0.735, 9.625, 18.341], [6.008, 6.686, 21.878], [9.508, 4.159, 22.079], [4.211, 4.13, 18.737], [2.927, 7.008, 11.64], [2.353, 3.217, 18.84], [5.982, 6.897, 19.668], [7.758, 5.273, 22.36], [7.753, 3.836, 23.89], [9.855, 8.204, 17.906], [0.758, 5.275, 22.366], [7.903, 4.146, 18.646], [4.221, 8.067, 19.738], [4.234, 5.527, 20.277], [9.808, 1.361, 16.134], [2.675, 1.549, 19.805], [6.508, 5.543, 14.828], [5.995, 5.409, 18.278], [2.504, 1.439, 21.881], [2.506, 9.411, 22.079], [9.339, 1.523, 19.815], [7.647, 2.728, 20.087], [0.804, 4.828, 15.111], [0.755, 0.026, 22.366], [6.009, 1.436, 21.88], [6.586, 1.835, 16.538], [2.503, 6.69, 21.882], [2.906, 5.774, 18.097], [4.257, 5.274, 22.362], [0.598, 10.153, 16.173], [4.259, 6.64, 23.836], [6.041, 2.907, 18.216], [9.506, 9.41, 22.074], [4.258, 3.833, 23.889], [5.918, 0.343, 17.895], [6.008, 9.408, 22.074], [6.054, 1.45, 19.776], [7.708, 0.239, 20.242], [2.658, 0.474, 18.091], [0.757, 1.393, 23.841], [7.765, 5.504, 20.252], [9.53, 6.947, 19.628], [2.507, 2.687, 23.466], [2.396, 8.412, 17.741], [7.756, 9.084, 23.891], [0.754, 9.085, 23.891], [4.3, 0.157, 20.103], [0.882, 2.416, 16.701], [2.456, 6.937, 19.71], [2.506, 7.938, 23.467], [4.258, 9.082, 23.89], [0.757, 3.836, 23.893], [9.18, 5.665, 18.098], [7.757, 1.393, 23.84], [0.767, 5.684, 20.097], [4.256, 1.391, 23.835], [2.507, 4.16, 22.077], [9.506, 1.439, 21.884], [6.008, 7.936, 23.463], [9.506, 7.937, 23.464], [2.026, 8.695, 15.167], [5.308, 1.652, 15.061], [0.845, 8.249, 19.893], [7.047, 8.506, 14.766], [7.762, 9.018, 17.305], [4.788, 6.023, 16.205], [4.275, 5.025, 12.731], [4.028, 3.785, 16.667], [3.891, 9.804, 15.891], [0.751, 4.563, 17.558], [7.858, 0.457, 15.848], [8.301, 2.903, 16.783], [9.793, 3.242, 18.987], [2.958, 1.906, 15.943], [3.03, 9.814, 13.123], [0.562, 3.571, 13.666], [10.305, 1.861, 14.282], [7.037, 6.923, 13.608], [9.523, 0.411, 18.115], [5.428, 10.091, 14.095], [0.779, 0.539, 20.108]]}, "structure_after_r2SCAN": {"cell_angstrom": [10.5, 10.5, 29.0], "elements": "Si Si Si Si O Si O O O O O O O O Si O Si O O O O Si Si O Si O Si Si O Si O Si O O Si O O Si Si O Si O O O Si O Si O O O O O O O O Si O O O Si O O O O O O Si O O O Si O O O O Hf Hf Hf O O Hf O Hf O Hf O O Hf O O Hf Hf O O Hf Hf O O Hf Hf O O O O Hf O O Hf O Hf O O Hf O O O O O O O Hf O O O O Hf Hf O O O O O Hf Hf O O O O O O O O Hf Hf Pm O O O Pm Pm O O O Pm O O O Pm O Sn O Sn O Pm O", "tags": "101101010100101010011001100100000010100100011100110111110010110101011110122222222111122111122121111111221112212121212212111211212211122212122222111111111111111111111", "positions_angstrom": [[5.754, 1.046, 10.588], [0.029, 0.477, 6.098], [3.17, 10.446, 11.55], [1.258, 1.184, 9.699], [0.359, 4.674, 5.458], [9.628, 2.837, 10.847], [9.82, 3.483, 7.48], [9.242, 1.357, 11.356], [0.684, 6.24, 7.668], [6.933, 0.364, 11.53], [0.181, 1.954, 5.446], [3.672, 9.9, 7.75], [9.849, 7.706, 9.838], [10.15, 7.222, 5.469], [4.78, 3.714, 9.426], [7.643, 7.976, 5.547], [10.249, 6.334, 8.991], [6.54, 6.491, 7.345], [8.519, 3.264, 5.178], [5.565, 0.058, 9.334], [9.153, 9.259, 11.906], [5.299, 6.483, 8.357], [2.772, 0.63, 7.148], [1.856, 4.865, 12.172], [8.477, 0.009, 11.112], [7.267, 3.893, 7.4], [9.726, 9.904, 8.618], [3.216, 3.916, 12.078], [4.418, 3.445, 7.849], [9.18, 8.419, 5.974], [9.658, 9.838, 5.298], [4.358, 3.107, 6.279], [4.987, 6.878, 5.267], [2.139, 1.494, 8.376], [1.586, 6.249, 11.372], [1.559, 10.446, 6.306], [3.756, 6.979, 13.924], [0.732, 6.16, 6.038], [6.57, 6.749, 5.757], [5.166, 7.964, 8.994], [3.713, 6.039, 5.929], [9.44, 8.628, 7.593], [3.912, 6.239, 7.533], [5.81, 2.563, 10.022], [4.454, 9.404, 9.074], [5.631, 7.334, 12.152], [8.556, 4.02, 8.355], [9.779, 0.637, 7.542], [4.551, 0.844, 11.664], [0.654, 7.398, 12.101], [2.232, 6.563, 5.536], [0.419, 2.528, 9.902], [5.403, 5.241, 9.432], [8.618, 6.68, 11.953], [8.466, 3.29, 9.78], [9.673, 7.778, 11.47], [7.074, 5.351, 5.107], [8.817, 5.601, 8.678], [0.831, 5.731, 10.051], [9.993, 3.36, 5.869], [3.524, 3.585, 10.487], [2.023, 0.961, 11.1], [3.708, 4.437, 5.581], [0.553, 10.198, 9.493], [3.584, 1.677, 6.19], [9.896, 3.872, 12.016], [7.146, 3.866, 5.775], [2.706, 2.834, 13.171], [3.431, 9.41, 10.325], [8.425, 10.097, 9.549], [4.239, 6.546, 12.44], [5.812, 2.971, 5.545], [4.59, 2.539, 19.462], [0.964, 6.497, 23.136], [7.967, 6.497, 23.129], [4.467, -0.122, 21.659], [6.216, 2.543, 22.759], [7.966, -0.12, 21.66], [6.216, 4.013, 21.367], [9.718, 6.542, 21.174], [9.715, 2.542, 22.766], [5.8, 7.809, 17.042], [4.408, 9.288, 17.559], [7.876, 7.818, 18.828], [0.888, 9.483, 17.74], [6.218, 6.541, 21.174], [9.717, 4.014, 21.375], [4.437, 3.973, 18.048], [3.098, 6.849, 11.291], [2.603, 2.977, 17.968], [6.186, 6.743, 18.989], [7.967, 5.128, 21.656], [7.962, 3.69, 23.187], [10.009, 8.1, 17.234], [0.967, 5.13, 21.662], [8.122, 4.019, 17.906], [4.409, 7.917, 19.129], [4.442, 5.374, 19.568], [9.978, 1.216, 15.523], [2.89, 1.404, 19.115], [6.723, 5.296, 14.396], [6.214, 5.232, 17.597], [2.713, 1.294, 21.177], [2.715, 9.266, 21.375], [9.535, 1.404, 19.14], [7.866, 2.615, 19.36], [0.74, 5.095, 14.761], [0.964, -0.12, 21.662], [6.218, 1.29, 21.176], [6.792, 1.669, 15.868], [2.712, 6.545, 21.178], [3.118, 5.629, 17.402], [4.466, 5.129, 21.658], [0.848, 10.117, 15.595], [4.468, 6.495, 23.132], [6.215, 2.726, 17.523], [9.715, 9.265, 21.37], [4.467, 3.688, 23.185], [6.163, 0.154, 17.249], [6.217, 9.263, 21.37], [6.269, 1.321, 19.094], [7.912, 0.117, 19.54], [2.858, 0.315, 17.427], [0.966, 1.248, 23.137], [7.984, 5.364, 19.541], [9.703, 6.807, 18.941], [2.716, 2.542, 22.762], [2.561, 8.242, 17.181], [7.965, 8.939, 23.187], [0.963, 8.94, 23.188], [4.509, 0.026, 19.41], [1.069, 2.54, 15.693], [2.652, 6.809, 19.023], [2.715, 7.793, 22.763], [4.467, 8.937, 23.186], [0.966, 3.69, 23.189], [9.415, 5.518, 17.412], [7.966, 1.248, 23.136], [0.992, 5.521, 19.359], [4.465, 1.246, 23.131], [2.716, 4.015, 21.373], [9.716, 1.294, 21.18], [6.217, 7.791, 22.759], [9.715, 7.792, 22.76], [2.213, 8.522, 14.798], [5.418, 1.397, 14.502], [0.997, 8.098, 19.262], [7.132, 8.33, 14.436], [7.913, 8.922, 16.736], [4.974, 5.884, 15.667], [4.442, 4.909, 12.499], [4.304, 3.703, 15.964], [4.134, 9.559, 15.451], [0.985, 4.466, 17.018], [8.083, 0.29, 15.227], [8.484, 2.775, 16.092], [10.04, 3.063, 18.224], [3.211, 1.79, 15.46], [3.074, 9.746, 12.972], [0.615, 3.53, 13.644], [10.276, 1.748, 13.666], [7.227, 6.748, 13.293], [9.694, 0.264, 17.47], [5.498, 9.813, 13.689], [0.984, 0.407, 19.418]]}, "notes_on_the_results": {"known_limit": "Where our DFT code holds a lanthanide's 4f shell in the core, it uses pslibrary's PAW files with an added f projector. That projector was set by agreement with VASP, so a repeat in VASP isn't wholly independent. "}, "run_times": ["melt and quench of 2 cells with the learned potential PET-MAD, 64 runs (165 atoms): 2,199 to 6,314 s each on 4 vCPUs (AMD EPYC, Intel Xeon).", "r²SCAN relaxation in our DFT code, 126 runs (165 atoms): 157 to 1,215 s each on 16 vCPUs (AMD EPYC, Intel Xeon).", "HSE06 single point in our DFT code, 4 runs (165 atoms): 413 to 1,012 s each on 16 vCPUs (AMD EPYC, Intel Xeon)."]}